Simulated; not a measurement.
{"series": "On MnCl₂(10-14), one Mn atom takes one OCH₃ after another", "what_changes": "their number", "about": "These values are gathered from the members' own records, and the series may have further members that aren't given here. A pair of members is compared in the methods that have both. The methods disagree on it if two put it in opposite orders, each by more than any stated margin, and it's otherwise too close to tell if one is within that margin. Signs are counted likewise. A percentage is null where the mean size is within the margin. Agreement between methods doesn't show that they're right.", "quantities": [{"quantity": "the energy to take up the last ligand from its acid, in eV", "methods_and_checks": ["A model of a step in thermal atomic layer etching. Materials and reagents are varied systematically, so this pair needn't be a known or workable etch. Each value is the energy of its equation's right side less the left, so a large positive one is a very unfavourable step. What isn't in square brackets is a gas. Each gas is the one written molecule, though some would condense or form dimers, as those of Al and Ga do strongly. Plane-wave PAW DFT, with no zero-point terms. Learned potentials proposed the structures, r²SCAN+rVV10 converged them, and any other method is a single point on those. RPBE has no dispersion term, so can put a state that dispersion binds, as it does a large adsorbed molecule, far too high. This sort missed our check against the temperatures at which chlorosilanes and TiCl₄ begin to etch fluoride powders, which tests only an order. Over 17 cases, the energy of an atom's whole removal from one flat face in r²SCAN+rVV10 put 28 of 38 like pairs (74%) in the measured order, where the mark was 75% and chance gives 50%. Those cases rest on seven slabs, and no other ligand or sort of surface was tested. With two or more ligands on the atom, one search alone can miss a far lower form. "], "members": [{"member": "1", "note": "[surface] + CH₃OH → [Mn with 1 OCH₃] + HCl.", "r²SCAN+rVV10": 0.45, "HSE06-D3(BJ)": 0.58, "rev-vdW-DF2": 0.42, "RPBE": 0.61, "ωB97M-V": 0.46}, {"member": "2", "note": "[Mn with 1 OCH₃] + CH₃OH → [Mn with 2 OCH₃] + HCl.", "r²SCAN+rVV10": 0.51, "HSE06-D3(BJ)": 0.6, "rev-vdW-DF2": 0.46, "RPBE": 0.62, "ωB97M-V": 0.52}], "agreement": {"margin": 0.03, "all methods but RPBE": {"on_each_member's_sign": {"agree": 2, "disagree": 0}, "on_each_pair's_order": {"agree": 0, "disagree": 0, "too_close_to_tell": 1}}, "all methods": {"on_each_member's_sign": {"agree": 2, "disagree": 0}, "on_each_pair's_order": {"agree": 0, "disagree": 0, "too_close_to_tell": 1}}, "HSE06-D3(BJ) against r²SCAN+rVV10": {"on_each_member's_sign": {"agree": 2, "disagree": 0}, "on_each_pair's_order": {"agree": 0, "disagree": 0, "too_close_to_tell": 1}, "mean_difference": 0.11, "mean_absolute_difference_as_percent_of_the_mean_size": 22.9, "mean_absolute_difference_in_changes_between_members_as_percent_of_their_mean_size": 66.7}, "rev-vdW-DF2 against r²SCAN+rVV10": {"on_each_member's_sign": {"agree": 2, "disagree": 0}, "on_each_pair's_order": {"agree": 1, "disagree": 0}, "mean_difference": -0.04, "mean_absolute_difference_as_percent_of_the_mean_size": 8.3, "mean_absolute_difference_in_changes_between_members_as_percent_of_their_mean_size": 33.3}, "ωB97M-V against r²SCAN+rVV10": {"on_each_member's_sign": {"agree": 2, "disagree": 0}, "on_each_pair's_order": {"agree": 1, "disagree": 0}, "mean_difference": 0.01, "mean_absolute_difference_as_percent_of_the_mean_size": 2.1, "mean_absolute_difference_in_changes_between_members_as_percent_of_their_mean_size": 0.0}, "RPBE against r²SCAN+rVV10": {"on_each_member's_sign": {"agree": 2, "disagree": 0}, "on_each_pair's_order": {"agree": 0, "disagree": 0, "too_close_to_tell": 1}, "mean_difference": 0.135, "mean_absolute_difference_as_percent_of_the_mean_size": 28.1, "mean_absolute_difference_in_changes_between_members_as_percent_of_their_mean_size": 83.3}}}, {"quantity": "the energy for the atom to leave with its ligands, in eV", "methods_and_checks": ["A model of a step in thermal atomic layer etching. Materials and reagents are varied systematically, so this pair needn't be a known or workable etch. Each value is the energy of its equation's right side less the left, so a large positive one is a very unfavourable step. What isn't in square brackets is a gas. Each gas is the one written molecule, though some would condense or form dimers, as those of Al and Ga do strongly. Plane-wave PAW DFT, with no zero-point terms. Learned potentials proposed the structures, r²SCAN+rVV10 converged them, and any other method is a single point on those. RPBE has no dispersion term, so can put a state that dispersion binds, as it does a large adsorbed molecule, far too high. This sort missed our check against the temperatures at which chlorosilanes and TiCl₄ begin to etch fluoride powders, which tests only an order. Over 17 cases, the energy of an atom's whole removal from one flat face in r²SCAN+rVV10 put 28 of 38 like pairs (74%) in the measured order, where the mark was 75% and chance gives 50%. Those cases rest on seven slabs, and no other ligand or sort of surface was tested. With two or more ligands on the atom, one search alone can miss a far lower form. "], "members": [{"member": "1", "note": "[Mn with 1 OCH₃] → [vacancy] + MnCl(OCH₃).", "r²SCAN+rVV10": 3.2, "HSE06-D3(BJ)": 3.35, "rev-vdW-DF2": 2.59, "RPBE": 1.25, "ωB97M-V": 3.53}, {"member": "2", "note": "[Mn with 2 OCH₃] → [vacancy] + Mn(OCH₃)₂.", "r²SCAN+rVV10": 3.61, "HSE06-D3(BJ)": 3.75, "rev-vdW-DF2": 2.95, "RPBE": 1.52, "ωB97M-V": 4.02}], "agreement": {"margin": 0.03, "all methods but RPBE": {"on_each_member's_sign": {"agree": 2, "disagree": 0}, "on_each_pair's_order": {"agree": 1, "disagree": 0}}, "all methods": {"on_each_member's_sign": {"agree": 2, "disagree": 0}, "on_each_pair's_order": {"agree": 1, "disagree": 0}}, "HSE06-D3(BJ) against r²SCAN+rVV10": {"on_each_member's_sign": {"agree": 2, "disagree": 0}, "on_each_pair's_order": {"agree": 1, "disagree": 0}, "mean_difference": 0.145, "mean_absolute_difference_as_percent_of_the_mean_size": 4.3, "mean_absolute_difference_in_changes_between_members_as_percent_of_their_mean_size": 2.4}, "rev-vdW-DF2 against r²SCAN+rVV10": {"on_each_member's_sign": {"agree": 2, "disagree": 0}, "on_each_pair's_order": {"agree": 1, "disagree": 0}, "mean_difference": -0.635, "mean_absolute_difference_as_percent_of_the_mean_size": 18.6, "mean_absolute_difference_in_changes_between_members_as_percent_of_their_mean_size": 12.2}, "ωB97M-V against r²SCAN+rVV10": {"on_each_member's_sign": {"agree": 2, "disagree": 0}, "on_each_pair's_order": {"agree": 1, "disagree": 0}, "mean_difference": 0.37, "mean_absolute_difference_as_percent_of_the_mean_size": 10.9, "mean_absolute_difference_in_changes_between_members_as_percent_of_their_mean_size": 19.5}, "RPBE against r²SCAN+rVV10": {"on_each_member's_sign": {"agree": 2, "disagree": 0}, "on_each_pair's_order": {"agree": 1, "disagree": 0}, "mean_difference": -2.02, "mean_absolute_difference_as_percent_of_the_mean_size": 59.3, "mean_absolute_difference_in_changes_between_members_as_percent_of_their_mean_size": 34.1}}}, {"quantity": "the energy of the whole removal from this site, in eV", "methods_and_checks": ["A model of a step in thermal atomic layer etching. Materials and reagents are varied systematically, so this pair needn't be a known or workable etch. Each value is the energy of its equation's right side less the left, so a large positive one is a very unfavourable step. What isn't in square brackets is a gas. Each gas is the one written molecule, though some would condense or form dimers, as those of Al and Ga do strongly. Plane-wave PAW DFT, with no zero-point terms. Learned potentials proposed the structures, r²SCAN+rVV10 converged them, and any other method is a single point on those. RPBE has no dispersion term, so can put a state that dispersion binds, as it does a large adsorbed molecule, far too high. This sort missed our check against the temperatures at which chlorosilanes and TiCl₄ begin to etch fluoride powders, which tests only an order. Over 17 cases, the energy of an atom's whole removal from one flat face in r²SCAN+rVV10 put 28 of 38 like pairs (74%) in the measured order, where the mark was 75% and chance gives 50%. Those cases rest on seven slabs, and no other ligand or sort of surface was tested. With two or more ligands on the atom, one search alone can miss a far lower form. "], "members": [{"member": "1", "note": "[surface] + CH₃OH → [vacancy] + MnCl(OCH₃) + HCl.", "r²SCAN+rVV10": 3.65, "HSE06-D3(BJ)": 3.92, "rev-vdW-DF2": 3.01, "RPBE": 1.86, "ωB97M-V": 3.99}, {"member": "2", "note": "[surface] + 2 CH₃OH → [vacancy] + Mn(OCH₃)₂ + 2 HCl.", "r²SCAN+rVV10": 4.58, "HSE06-D3(BJ)": 4.93, "rev-vdW-DF2": 3.83, "RPBE": 2.76, "ωB97M-V": 5.01}], "agreement": {"margin": 0.03, "all methods but RPBE": {"on_each_member's_sign": {"agree": 2, "disagree": 0}, "on_each_pair's_order": {"agree": 1, "disagree": 0}}, "all methods": {"on_each_member's_sign": {"agree": 2, "disagree": 0}, "on_each_pair's_order": {"agree": 1, "disagree": 0}}, "HSE06-D3(BJ) against r²SCAN+rVV10": {"on_each_member's_sign": {"agree": 2, "disagree": 0}, "on_each_pair's_order": {"agree": 1, "disagree": 0}, "mean_difference": 0.31, "mean_absolute_difference_as_percent_of_the_mean_size": 7.5, "mean_absolute_difference_in_changes_between_members_as_percent_of_their_mean_size": 8.6}, "rev-vdW-DF2 against r²SCAN+rVV10": {"on_each_member's_sign": {"agree": 2, "disagree": 0}, "on_each_pair's_order": {"agree": 1, "disagree": 0}, "mean_difference": -0.695, "mean_absolute_difference_as_percent_of_the_mean_size": 16.9, "mean_absolute_difference_in_changes_between_members_as_percent_of_their_mean_size": 11.8}, "ωB97M-V against r²SCAN+rVV10": {"on_each_member's_sign": {"agree": 2, "disagree": 0}, "on_each_pair's_order": {"agree": 1, "disagree": 0}, "mean_difference": 0.385, "mean_absolute_difference_as_percent_of_the_mean_size": 9.4, "mean_absolute_difference_in_changes_between_members_as_percent_of_their_mean_size": 9.7}, "RPBE against r²SCAN+rVV10": {"on_each_member's_sign": {"agree": 2, "disagree": 0}, "on_each_pair's_order": {"agree": 1, "disagree": 0}, "mean_difference": -1.81, "mean_absolute_difference_as_percent_of_the_mean_size": 43.9, "mean_absolute_difference_in_changes_between_members_as_percent_of_their_mean_size": 3.2}}}, {"quantity": "the energy of the whole removal from the bulk crystal, in eV", "methods_and_checks": ["A model of a step in thermal atomic layer etching. Materials and reagents are varied systematically, so this pair needn't be a known or workable etch. Each value is the energy of its equation's right side less the left, so a large positive one is a very unfavourable step. What isn't in square brackets is a gas. Each gas is the one written molecule, though some would condense or form dimers, as those of Al and Ga do strongly. Plane-wave PAW DFT, with no zero-point terms. Learned potentials proposed the structures, r²SCAN+rVV10 converged them, and any other method is a single point on those. RPBE has no dispersion term, so can put a state that dispersion binds, as it does a large adsorbed molecule, far too high. This sort missed our check against the temperatures at which chlorosilanes and TiCl₄ begin to etch fluoride powders, which tests only an order. Over 17 cases, the energy of an atom's whole removal from one flat face in r²SCAN+rVV10 put 28 of 38 like pairs (74%) in the measured order, where the mark was 75% and chance gives 50%. Those cases rest on seven slabs, and no other ligand or sort of surface was tested. With two or more ligands on the atom, one search alone can miss a far lower form. "], "members": [{"member": "1", "note": "[Mn's share of the crystal] + CH₃OH → MnCl(OCH₃) + HCl.", "r²SCAN+rVV10": 3.13, "HSE06-D3(BJ)": 3.32, "rev-vdW-DF2": 2.6, "RPBE": 1.65, "ωB97M-V": 3.37}, {"member": "2", "note": "[Mn's share of the crystal] + 2 CH₃OH → Mn(OCH₃)₂ + 2 HCl.", "r²SCAN+rVV10": 4.06, "HSE06-D3(BJ)": 4.33, "rev-vdW-DF2": 3.42, "RPBE": 2.55, "ωB97M-V": 4.39}], "agreement": {"margin": 0.03, "all methods but RPBE": {"on_each_member's_sign": {"agree": 2, "disagree": 0}, "on_each_pair's_order": {"agree": 1, "disagree": 0}}, "all methods": {"on_each_member's_sign": {"agree": 2, "disagree": 0}, "on_each_pair's_order": {"agree": 1, "disagree": 0}}, "HSE06-D3(BJ) against r²SCAN+rVV10": {"on_each_member's_sign": {"agree": 2, "disagree": 0}, "on_each_pair's_order": {"agree": 1, "disagree": 0}, "mean_difference": 0.23, "mean_absolute_difference_as_percent_of_the_mean_size": 6.4, "mean_absolute_difference_in_changes_between_members_as_percent_of_their_mean_size": 8.6}, "rev-vdW-DF2 against r²SCAN+rVV10": {"on_each_member's_sign": {"agree": 2, "disagree": 0}, "on_each_pair's_order": {"agree": 1, "disagree": 0}, "mean_difference": -0.585, "mean_absolute_difference_as_percent_of_the_mean_size": 16.3, "mean_absolute_difference_in_changes_between_members_as_percent_of_their_mean_size": 11.8}, "ωB97M-V against r²SCAN+rVV10": {"on_each_member's_sign": {"agree": 2, "disagree": 0}, "on_each_pair's_order": {"agree": 1, "disagree": 0}, "mean_difference": 0.285, "mean_absolute_difference_as_percent_of_the_mean_size": 7.9, "mean_absolute_difference_in_changes_between_members_as_percent_of_their_mean_size": 9.7}, "RPBE against r²SCAN+rVV10": {"on_each_member's_sign": {"agree": 2, "disagree": 0}, "on_each_pair's_order": {"agree": 1, "disagree": 0}, "mean_difference": -1.49, "mean_absolute_difference_as_percent_of_the_mean_size": 41.6, "mean_absolute_difference_in_changes_between_members_as_percent_of_their_mean_size": 3.2}}}]}